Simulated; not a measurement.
{"formula": "K2TbTmS4", "space_group": "P2/m", "property": "band gap", "method": {"name": "HSE06, without phonons or spin–orbit coupling", "program": "our DFT code", "known_error": "In our tests on six semiconductors with 4f electrons in the core, HSE06's gap was narrower than the measured one, mostly an edge of absorption, by 0.35 eV on average and by up to 0.6."}, "notes": ["Real 4f levels can lie within the gap, and absorb light below it.", "Coordinates of k are in the reciprocal axes of the conventional cell.", "The remaining notes are on the crystal's structure and ground state.", "Tb and Tm are calculated as trivalent, with their 4f electrons held in the core, so those moments and levels are left out. Their PAW files are pslibrary's, regenerated with an added f projector that was set by agreement with VASP.", "Tm's empty 4f level may really lie below the conduction band, and narrow the gap."], "structure": {"cell": {"a": 6.926, "b": 3.997, "c": 7.622, "beta": 107.63}, "sites": [["K", "1a", 0, 0, 0], ["K", "1e", 0.5, 0.5, 0], ["Tb", "1f", 0, 0.5, 0.5], ["Tm", "1g", 0.5, 0, 0.5], ["S", "2m", 0.239, 0, 0.7042], ["S", "2n", 0.27, 0.5, 0.2977]], "relaxed_in": "r²SCAN+rVV10", "starting_structure": "a calculated one from the Alexandria database"}, "values": {"band_gap_eV": 3.22, "gap_type": "direct", "valence_top_at": "Γ", "conduction_bottom_at": "Γ", "least_direct_gap_eV": 3.22}, "ground_state": {"method": "r²SCAN+rVV10", "program": "our DFT code", "energy_above_hull_meV_per_atom": 2, "band_gap_eV": 2.62, "magnetic_order_without_4f_moments": "none"}, "notes_on_the_results": {"notes": ["The conduction bands are as low at the zone-boundary point k = (0.5, 0.5, −0.5), to within 0.01 eV."]}, "run_times": {"this_property": ["Our DFT code, HSE06 single point with band energies (8 atoms, 50 k-points, bands at 4 k-points): 88 s on 16 vCPUs (Intel Xeon)."]}}